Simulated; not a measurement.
{"formula": "NiRh4Pt7", "space_group": "P-3m1", "property": "magnetic ground state among collinear orders", "method": {"name": "r²SCAN", "program": "dft", "known_error": "On metals of V to Ni other than oxides and halides in our tests, it told rightly whether a magnet has a net moment or is an antiferromagnet in 82 of 96, made strong magnets' net moments 14% too large on average, and gave moments to 13 of 22 that have no magnetic order. Its competing phases and elements may have used any of our builds. Put on one zero, their energies agreed within 0.13 meV per atom in nine of ten, but about one magnetic run in fifty ended in another state."}, "notes": ["The moments are spins alone, and a site's is that within a sphere whose radius is about 0.4 of its atom's shortest bond.", "A label such as Rh1 counts that element's sites, in the structure's order.", "The values with spin–orbit coupling rest on a further run, with no atom moved and the spins started along c. All the others leave it out.", "The polarisation is averaged over about 0.1 eV.", "Moments that are too large can reverse the polarisation's sign, as they do in iron.", "In our tests r²SCAN made most magnetic metals' net moments too large, a few by over half. A weak moment can be several times too large, and even a large one may not be real.", "The magnetic orders were compared without spin–orbit coupling, which is strong on Rh, and can change which is lowest."], "caution": "Some of these results are doubtful; see the notes after them.", "structure": {"cell": {"a": 2.743, "c": 26.751}, "sites": [["Ni", "1a", 0, 0, 0], ["Rh", "2d", "1/3", "2/3", 0.163], ["Rh", "2d", "1/3", "2/3", 0.4173], ["Pt", "1b", 0, 0, 0.5], ["Pt", "2c", 0, 0, 0.2461], ["Pt", "2d", "1/3", "2/3", 0.6662], ["Pt", "2d", "1/3", "2/3", 0.9224]], "relaxed_in": "r²SCAN", "starting_structure": "a calculated one from the Alexandria database"}, "values": {"magnetic_order": "ferromagnetic", "kind_of_order_is_decided_in_this_method": false, "net_moment_μB_per_formula_unit": 4.2, "magnetisation_T": 0.28, "site_moments_μB": {"Ni": 1.1, "Rh1": 0.86, "Pt1": -0.03, "Pt2": 0.33, "Pt3": 0.12, "Pt4": 0.35}, "spin_polarisation_at_fermi_level_percent": 6, "with_spin_orbit": {"sizes_of_spin_moments_μB": {"Ni": 1.06, "Rh": {"from": 0.13, "to": 0.91}, "Pt": {"from": 0.03, "to": 0.33}}, "net_spin_moment_μB_per_formula_unit": 3.69}, "without_it_on_the_same_k_points": {"sizes_of_spin_moments_μB": {"Ni": 1.09, "Rh": {"from": 0.29, "to": 0.98}, "Pt": {"from": 0.03, "to": 0.37}}, "net_spin_moment_μB_per_formula_unit": 3.43}, "list_of_orders": [{"order": "spins opposed in none of the Pt2–Pt3 pairs at 2.84 Å, half of the Ni–Rh1 pairs at 4.64 Å and 1/3 of the Rh2–Rh2 pairs at 4.75 Å (0.5 to 0.9 μB on Rh and 0.4 μB on only 4/5 of the Pt)", "energy_meV_per_magnetic_atom": -0.2}, {"order": "parallel spins (0.8 μB on Rh and 0.4 μB on Pt)", "energy_meV_per_magnetic_atom": 0}, {"order": "parallel spins (0.3 to 0.9 μB on Rh)", "energy_meV_per_magnetic_atom": 3.0}]}, "ground_state": {"method": "r²SCAN", "program": "dft", "energy_above_hull_meV_per_atom": 33}, "notes_on_the_results": {"notes": ["By their coarse meshes of k-points, the list's energies can be several meV off.", "The magnetic order is undecided, since the lowest states are too close to rank with confidence. One of them has a net moment of 1.3 μB per formula unit, and the values are for another.", "This is the lowest state found from 25 collinear starts. The list's distances and energies, per magnetic atom, are from rougher runs with fewer k-points, on the structure relaxed from parallel spins. With the two compared states relaxed and with the full k-points, the best other state lies 0.3 meV per magnetic atom higher. The list leaves out further states, from +6.2 up. The atoms that count as magnetic here are all of the Ni and half of the Rh."]}}